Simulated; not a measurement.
{"formula": "MgSeO4·H2O", "space_group": "C2/c", "property": "lattice thermal conductivity", "of": {"temperature_K": 300}, "method": {"name": "the phonons' Boltzmann equation with three-phonon, four-phonon and isotope scattering, and wave-like tunnelling between branches, on forces from r²SCAN", "program": "The DFT code, and phono3py 4.13, with our own scripts for the force constants, the four-phonon rates and the isotopes' scattering", "known_error": "In our test of r²SCAN near 300 K on 44 crystals that are bonded in three dimensions, it lay typically 13% above single crystals' measured values and 50% above polycrystals', and one in ten was off by a factor of 2. None of those was a metal or a magnet, or held hydrogen. Our first tests had four-phonon rates from the quartic constants alone. With this record's method, on r²SCAN's or r²SCAN+rVV10's forces from the DFT code, 68 crystals' conductivities near 300 K lay a median of 12% above their measured values, and missed them by a factor of 1.3 on average. Most of those have no molecular ion."}, "notes": ["The crystal is taken as perfectly ordered, and any mixing of its elements on one kind of site, as in a solid solution, would usually lower the conductivity, and greatly if their masses differ widely.", "The conductivity is a mean over directions, for the perfect lattice as it is at 0 K, whether or not that survives to this temperature.", "The force constants were fitted to the forces in 78 randomly displaced supercells, with Born charges found by perturbation theory with r²SCAN.", "The strongest bonds set the cubic forces' share, which says little of a loosely held atom.", "The carriers' medians are weighted by the heat that each mode carries, and that of the free path needn't be the product of the other two. These medians follow whichever modes still carry the heat, so more scattering can raise them.", "The carriers' speed along a direction is only its part that way, and the figures that name no direction are of the mean.", "Branches are counted from the lowest at each wavevector.", "The phonons' mesh has 350 wavevectors, and a listed mode's share of the heat is that of all its equivalent wavevectors together. The modes nearest Γ also stand for the longer waves that the mesh misses, so their shares, and those of the lowest frequencies, depend on the mesh.", "Tunnelling between branches is in the conductivity, and is left out of the shares of the heat and of the medians.", "Hydrogen's zero-point motion is large, and its effect on the force constants is left out. In our test, r²SCAN gave LiH 1.5 times its measured conductivity, and NaH 3 times a pressed pellet's.", "An element's sites are numbered in the order in which the structure lists them.", "Wavevectors q are in the reciprocal axes of the conventional cell.", "The remaining notes are on the crystal's structure and ground state.", "The gap in r²SCAN is typically 20 to 30% too narrow, by our tests."], "structure": {"cell": {"a": 6.954, "b": 8.146, "c": 7.629, "beta": 116.55}, "sites": [["Mg", "4c", 0.25, 0.25, 0], ["H", "8f", 0.0807, 0.0514, 0.7026], ["Se", "4e", 0, 0.4162, 0.25], ["O", "4e", 0, 0.8759, 0.25], ["O", "8f", 0.0176, 0.3029, 0.0815], ["O", "8f", 0.2165, 0.4669, 0.8496]], "relaxed_in": "r²SCAN", "starting_structure": "a calculated one from the Materials Project"}, "values": {"conductivity_W_per_m_K": 4.5, "conductivity_by_axis_W_per_m_K": {"a": 5.4, "b": 4.8, "c": 4.6}, "principal_conductivities_W_per_m_K": [2.9, 4.8, 5.8], "isotopically_pure_conductivity_W_per_m_K": 4.5, "conductivity_in_100_nm_grains_W_per_m_K": 3.6, "conductivity_by_axis_within_one_100_nm_grain_W_per_m_K": {"a": 4.3, "b": 3.8, "c": 3.6}, "frequency_below_which_heat_is_carried_in_100_nm_grains_cm-1": {"50%": 79, "90%": 207}, "percent_of_heat_by_the_lowest_three_branches_in_100_nm_grains": 63, "lattice_thermal_diffusivity_mm2_per_s": 1.9, "isochoric_heat_capacity_MJ_per_m3_K": 2.34, "heat_carriers": {"median_free_path_nm": 19, "median_speed_km_per_s": 2.7, "median_lifetime_ps": 7.2, "percent_of_heat_capacity_that_carries_half_the_heat": 1.7}, "heat_carriers_along_the_best_direction": {"median_speed_km_per_s": 2.1, "median_lifetime_ps": 6.8, "percent_of_heat_capacity_that_carries_half_the_heat": 1.0}, "heat_carriers_along_the_worst_direction": {"median_speed_km_per_s": 1.7, "median_lifetime_ps": 7.8, "percent_of_heat_capacity_that_carries_half_the_heat": 0.85}, "frequency_below_which_heat_is_carried_cm-1": {"50%": 66, "90%": 174}, "percent_of_heat_by_frequency_cm-1": {"0 to 50": 31, "50 to 100": 42, "100 to 150": 14, "150 to 200": 5, "200 to 250": 2, "250 to 300": 1, "300 to 350": 2, "over 350": 4}, "percent_of_heat_by_branch": {"1": 21, "2": 26, "3": 22, "4": 8, "5": 3, "6": 2, "7 to 54": 17}, "modes_that_carry_the_most_heat": [{"branch": 3, "at": "q = (1/7, 0, 0)", "equivalent_wavevectors": 2, "frequency_cm-1": 39, "speed_km_per_s": 5.4, "lifetime_ps": 22, "percent_of_heat": 3.0}, {"branch": 3, "at": "q = (0, 1/5, 0)", "equivalent_wavevectors": 2, "frequency_cm-1": 42, "speed_km_per_s": 5.0, "lifetime_ps": 21, "percent_of_heat": 2.9}, {"branch": 3, "at": "q = (1/7, 0, −1/5)", "equivalent_wavevectors": 2, "frequency_cm-1": 61, "speed_km_per_s": 6.2, "lifetime_ps": 13, "percent_of_heat": 2.8}, {"branch": 3, "at": "q = (0, 0, 1/5)", "equivalent_wavevectors": 2, "frequency_cm-1": 48, "speed_km_per_s": 5.0, "lifetime_ps": 16, "percent_of_heat": 2.3}, {"branch": 2, "at": "q = (1/7, 0, −1/5)", "equivalent_wavevectors": 2, "frequency_cm-1": 30, "speed_km_per_s": 3.2, "lifetime_ps": 34, "percent_of_heat": 2.1}, {"branch": 2, "at": "q = (1/7, 1/5, −1/5)", "equivalent_wavevectors": 4, "frequency_cm-1": 38, "speed_km_per_s": 2.8, "lifetime_ps": 23, "percent_of_heat": 1.7}, {"branch": 2, "at": "q = (0, 1/5, 0)", "equivalent_wavevectors": 2, "frequency_cm-1": 26, "speed_km_per_s": 3.1, "lifetime_ps": 30, "percent_of_heat": 1.6}, {"branch": 1, "at": "q = (1/7, 1/5, −1/5)", "equivalent_wavevectors": 4, "frequency_cm-1": 35, "speed_km_per_s": 3.0, "lifetime_ps": 17, "percent_of_heat": 1.4}], "heat_capacity_weighted_anharmonic_linewidth_percent_of_frequency": 2.1, "cubic_forces_at_classical_thermal_displacements_percent_of_harmonic": 17, "four_phonon_percent_of_heat_carrying_phonons_scattering": 8, "tunnelling_percent_of_conductivity": 9}, "ground_state": {"method": "r²SCAN", "program": "dft", "energy_above_hull_meV_per_atom": 0, "magnetic_order": "none"}, "notes_on_the_results": {"notes": ["The isotopes' scattering is by Tamura's formula, with each atom's density of modes from our own sum over 18,518 wavevectors, in place of phono3py's widths.", "The four-phonon rates are our own sum of the golden rule. Beside the quartic constants, their amplitude has the cubic ones in second order, which cancel much of the quartic term where stiff bonds swing.", "Resonances, which the three-phonon rates already count, are subtracted from the four-phonon ones, and a rate that then falls below zero is set to zero.", "The direction of the lowest principal value lies 23° from the normal to a and b.", "The conductivity would be 8% higher without four-phonon scattering, and 1% lower in the relaxation-time approximation.", "Our own correction for the longest sound waves, which phono3py's mesh samples poorly, gives 12% of the conductivity.", "The grains' walls are taken to scatter every phonon. The conductivity in grains includes 0.39 W/(m K) of tunnelling, which was calculated again with the walls' scattering added to the modes' widths. The values by axis within one grain include tunnelling.", "Tunnelling isn't calculated again for the mean values without four-phonon scattering and with one isotope of each element, but is held at 0.39 W/(m K).", "By the fitted force constants, the lowest optical mode at Γ is 57 cm⁻¹, with 74% of its kinetic energy on O (55% on O2 and 16% on O3) and 25% on Se; and the lowest mode of the waves that double the cell, at q = (0, 0, 1/2), is 50 cm⁻¹, with 48% of its kinetic energy on O (28% on O2 and 16% on O3) and 44% on Se. A mode can be low because its atoms are heavy, so these shares needn't show which atom is held most loosely.", "A separate calculation of its harmonic spectrum, by frozen waves, found no imaginary mode at its own wavevectors."]}, "run_times": {"this_property": ["Drawing of randomly displaced supercells: 2 s on 4 vCPUs (AMD EPYC).", "r²SCAN single point, 68 runs: from 6 s (72 atoms, 6 k-points) to 16 s (90 atoms, 12 k-points) on 16 vCPUs (AMD EPYC), summing to 12 min.", "r²SCAN single point, 14 runs: from 13 s (54 atoms, 4 k-points) to 23 s (54 atoms, 2×2×2 k-mesh) on 4 vCPUs (AMD EPYC), summing to 4.6 min.", "r²SCAN DFPT permittivity and Born charges with their ground state (18 atoms, 48 k-points, further k-points of its own for the field's response): 12 s on 16 vCPUs (AMD EPYC).", "phono3py and our own script, phonon Boltzmann transport with three-phonon scattering and randomly sampled four-phonon processes, after a fit of force constants to given forces (18 atoms, 350 three-phonon q-points): 16 min on 16 vCPUs (AMD EPYC).", "Together these used 7.8 vCPU-hours."]}}